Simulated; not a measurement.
{"formula": "MgNb2Ir3Sb3", "space_group": "Cc", "property": "electric field gradients and quadrupole couplings", "method": {"name": "r²SCAN", "program": "dft", "known_error": "These runs use's own PAW data, which differ from the ground state's."}, "notes": ["The gradients are for atoms at rest. Vzz is the tensor's principal value of largest size. A coupling is the size of eQVzz/h, for the isotope's tabulated quadrupole moment Q (Stone, IAEA, INDC(NDS)-0833, 2021). A site's number counts its element's sites in the structure's order.", "Spin–orbit coupling is left out, which can move the gradients at and beside Ir and Sb. In our tests it moved some heavy elements' by next to nothing, and Bi's in Bi₂Se₃ by over half."], "caution": "Some of these results are doubtful; see the notes after them.", "structure": {"cell": {"a": 7.61, "b": 13.176, "c": 7.618, "beta": 109.52}, "sites": [["Mg", "4a", 0, 0.0856, 0], ["Nb", "4a", 0.0024, 0.2514, 0.505], ["Nb", "4a", 0.0046, 0.4169, 0.005], ["Ir", "4a", 0.3649, 0.407, 0.1148], ["Ir", "4a", 0.3722, 0.2408, 0.6367], ["Ir", "4a", 0.3953, 0.0833, 0.1361], ["Sb", "4a", 0.2417, 0.0776, 0.7562], ["Sb", "4a", 0.2506, 0.247, 0.2576], ["Sb", "4a", 0.2654, 0.4198, 0.7484]], "relaxed_in": "r²SCAN", "starting_structure": "a calculated one from the Open Quantum Materials Database"}, "values": {"sites": {"Mg": {"Vzz_1e21_V_per_m2": -0.34, "asymmetry": 0.55, "isotope": "25Mg", "quadrupole_coupling_size_MHz": 1.63, "highest_NQR_line_MHz": 0.464}, "Nb1": {"Vzz_1e21_V_per_m2": 0.67, "asymmetry": 0.69, "isotope": "93Nb", "quadrupole_coupling_size_MHz": 5.21, "highest_NQR_line_MHz": 0.834}, "Nb2": {"Vzz_1e21_V_per_m2": -0.82, "asymmetry": 0.8, "isotope": "93Nb", "quadrupole_coupling_size_MHz": 6.33, "highest_NQR_line_MHz": 0.999}, "Ir1": {"Vzz_1e21_V_per_m2": -6.84, "asymmetry": 0.89, "Vzz_axis": "towards a neighbouring Sb", "isotope": "191Ir", "quadrupole_coupling_size_MHz": 135, "highest_NQR_line_MHz": 75.9}, "Ir2": {"Vzz_1e21_V_per_m2": -3.9, "asymmetry": 0.83, "Vzz_axis": "at 62° to its shortest bond (to Nb)", "isotope": "191Ir", "quadrupole_coupling_size_MHz": 76.9, "highest_NQR_line_MHz": 42.7}, "Ir3": {"Vzz_1e21_V_per_m2": -3.02, "asymmetry": 0.14, "Vzz_axis": "along its bonds to Mg and Sb", "isotope": "191Ir", "quadrupole_coupling_size_MHz": 59.6, "highest_NQR_line_MHz": 29.9}, "Sb1": {"Vzz_1e21_V_per_m2": -6.28, "asymmetry": 0.33, "isotope": "121Sb", "quadrupole_coupling_size_MHz": 82.5, "highest_NQR_line_MHz": 24.2}, "Sb2": {"Vzz_1e21_V_per_m2": 4.88, "asymmetry": 0.21, "isotope": "121Sb", "quadrupole_coupling_size_MHz": 64.0, "highest_NQR_line_MHz": 19.0}, "Sb3": {"Vzz_1e21_V_per_m2": -6.34, "asymmetry": 0.83, "isotope": "121Sb", "quadrupole_coupling_size_MHz": 83.3, "highest_NQR_line_MHz": 22.6}}}, "ground_state": {"method": "r²SCAN", "program": "dft", "energy_above_hull_meV_per_atom": 0, "magnetic_order": "none"}, "notes_on_the_results": {"notes": ["By Löwdin's projections in the DFT code, Ir1's d orbitals hold 8.24 electrons, and dxy + dx²−y² − (dxz + dyz)/2 − dz² is −0.17, with z along the axis of Vzz; Ir2's d orbitals hold 8.15 electrons, and dxy + dx²−y² − (dxz + dyz)/2 − dz² is −0.16, with z along the axis of Vzz; Ir3's d orbitals hold 8.15 electrons, and dxy + dx²−y² − (dxz + dyz)/2 − dz² is −0.16, with z along the axis of Vzz. These counts move charge from anions to cations, so they compare only between sites with like neighbours, and to about 0.03 electron. A positive imbalance makes Vzz more positive, but uneven p orbitals, which aren't counted, often outweigh it.", "The gradient at Ir1, Ir2 and Ir3 is less sure than the known error says.", "Where the asymmetry is near 1, Vzz's sign and axis say little.", "The remaining notes are on the crystal's structure and ground state.", "Without spin–orbit coupling, a narrow gap in r²SCAN of a compound of Sb, Te, Hg or Tl can be too wide as well as too narrow."]}, "run_times": {"this_property": ["r²SCAN single point with electric field gradients (18 atoms, 96 k-points): 33 s on 4 vCPUs (Intel Xeon).", "r²SCAN single point (18 atoms, 96 k-points): 33 s on 16 vCPUs (AMD EPYC).", "Together these used 11 vCPU-minutes."]}}